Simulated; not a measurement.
{"formula": "Ca2Ag6Sn", "space_group": "C2/m", "property": "Mössbauer parameters", "of": {"nucleus": "119Sn"}, "method": {"name": "r²SCAN", "program": "dft", "known_error": "In our tests its isomer shifts missed 27 measured ones by 0.12 mm/s on average, and its splittings were typically a quarter off, and too large for tin(II)."}, "notes": ["The parameters are for atoms at rest. Velocities are for the γ ray of 23.87 keV. The splitting has the sign of eQVzz, for the excited level's tabulated quadrupole moment Q of −132 mb (Stone, IAEA, INDC(NDS)-0833, 2021).", "The isomer shift is against CaSnO₃ or SnO₂, from the density at the nucleus by a straight line that is fitted to the measured shifts of 27 sites. How well it ranks similar crystals hasn't been tested.", "Spin–orbit coupling is left out, which can move the gradients at and beside Sn. In our tests it moved some heavy elements' by next to nothing, and Bi's in Bi₂Se₃ by over half."], "values": {"sites": {"Sn": {"isomer_shift_mm_per_s": 1.71, "quadrupole_splitting_mm_per_s": -0.57, "Vzz_1e21_V_per_m2": 6.43, "asymmetry": 0.67, "Vzz_axis": "at 46° to its shortest bond (to Ag)"}}}, "structure": {"cell": {"a": 10.046, "b": 5.824, "c": 6.849, "beta": 103.12}, "sites": [["Ca", "4i", 0.3508, 0, 0.1367], ["Ag", "4i", 0.1223, 0, 0.6772], ["Ag", "8j", 0.1332, 0.2632, 0.3412], ["Sn", "2a", 0, 0, 0]], "relaxed_in": "r²SCAN", "starting_structure": "a calculated one from the Alexandria database"}, "ground_state": {"method": "r²SCAN", "program": "dft", "energy_above_hull_meV_per_atom": 53, "magnetic_order": "none"}, "notes_on_the_results": {"notes": ["By Löwdin's projections, Sn's valence shell holds 1.51 s and 3.58 p electrons, of which the p orbital along the axis of Vzz holds 1.12 electrons, and the two across it 1.23 each on average. These counts move charge from anions to cations, so they compare only between sites with like neighbours, and to about 0.03 electron. In our tests an imbalance of under 0.2 electron followed the gradient poorly. In a few test crystals an s electron was worth about +3.6 mm/s of shift, and a p electron −0.4."]}, "run_times": {"this_property": ["r²SCAN single point with electric field gradients, 2 runs (9 atoms): 29 s (968 k-points) and 39 s (2,112 k-points) on 16 vCPUs (AMD EPYC).", "r²SCAN single point (9 atoms, 486 k-points): 18 s on 16 vCPUs (AMD EPYC).", "Together these used 23 vCPU-minutes."]}}